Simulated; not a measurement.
{"series": "CCCC(CF)O*, on the clean faces of conductors", "what_changes": "the face", "about": "These values are gathered from the members' own records, and the series may have further members that aren't given here. A pair of members is compared in the methods that have both. The methods disagree on it if two put it in opposite orders, each by more than any stated margin, and it's otherwise too close to tell if one is within that margin. Signs are counted likewise. A percentage is null where the mean size is within the margin. Agreement between methods doesn't show that they're right.", "quantities": [{"quantity": "the energy of 5 CH4(g) + H2O(g) + HF(g) → CCCC(CF)O* + 11.5 H2(g), in eV", "methods_and_checks": ["Plane-wave PAW DFT. rev-vdW-DF2 made the structures and vibrations, from starts that learned potentials proposed, and r²SCAN+rVV10, optB88-vdW and RPBE are single points on those structures. optB88-vdW is close kin to rev-vdW-DF2, so their agreement shows little, and RPBE has no dispersion, so it binds large fragments too weakly. A star marks what is adsorbed. Each fragment is alone in its cell on a clean face, where a film that grows is crowded and rough. Energies are electronic, with no zero-point energy unless they say so. Against 9 binding energies of H, O and small molecules on Ru, Rh and Ir, derived from measurements, the mean absolute error was 0.33 eV (29% of the mean size) in rev-vdW-DF2, 0.49 (43%) in r²SCAN+rVV10, 0.33 (29%) in optB88-vdW and 0.29 (25%) in RPBE. In rev-vdW-DF2, all of them were too strong. RPBE's error is mostly that of NH₃ and two alkanes, which it binds too weakly or not at all. In rev-vdW-DF2, 7 differences between them of over 0.2 eV (0.61 on average) were 25% off, and 100% had the right sign. So rev-vdW-DF2 missed our pass mark (0.2 eV and 25%, with differences under 50% off and 85% right in sign). Trends between faces are barely tested. No measured case had a halogen, a precursor or a large ligand, or was on Mo or a compound."], "members": [{"member": "η₂-CuAl(001)", "note": "It moves an atom of the slab by 1.28 Å, so it doesn't simply lie on the face as that was cut.", "rev-vdW-DF2": 9.03, "r²SCAN+rVV10": 10.24, "optB88-vdW": 8.52, "RPBE": 10.87}, {"member": "θ-CuAl₂(001)", "note": "It moves an atom of the slab by 1.03 Å, so it doesn't simply lie on the face as that was cut.", "rev-vdW-DF2": 8.36, "r²SCAN+rVV10": 9.08, "optB88-vdW": 7.92, "RPBE": 10.07}, {"member": "θ-CuAl₂(101)", "note": "It moves an atom of the slab by 1.33 Å, so it doesn't simply lie on the face as that was cut.", "rev-vdW-DF2": 9.28, "r²SCAN+rVV10": 10.25, "optB88-vdW": 8.93, "RPBE": 11.32}], "agreement": {"margin": 0.05, "all methods but RPBE": {"on_each_member's_sign": {"agree": 3, "disagree": 0}, "on_each_pair's_order": {"agree": 2, "disagree": 0, "too_close_to_tell": 1}}, "all methods": {"on_each_member's_sign": {"agree": 3, "disagree": 0}, "on_each_pair's_order": {"agree": 2, "disagree": 0, "too_close_to_tell": 1}}, "r²SCAN+rVV10 against rev-vdW-DF2": {"on_each_member's_sign": {"agree": 3, "disagree": 0}, "on_each_pair's_order": {"agree": 2, "disagree": 0, "too_close_to_tell": 1}, "mean_difference": 0.967, "mean_absolute_difference_as_percent_of_the_mean_size": 10.9, "mean_absolute_difference_in_changes_between_members_as_percent_of_their_mean_size": 53.3}, "optB88-vdW against rev-vdW-DF2": {"on_each_member's_sign": {"agree": 3, "disagree": 0}, "on_each_pair's_order": {"agree": 3, "disagree": 0}, "mean_difference": -0.433, "mean_absolute_difference_as_percent_of_the_mean_size": 4.9, "mean_absolute_difference_in_changes_between_members_as_percent_of_their_mean_size": 17.4}, "RPBE against rev-vdW-DF2": {"on_each_member's_sign": {"agree": 3, "disagree": 0}, "on_each_pair's_order": {"agree": 3, "disagree": 0}, "mean_difference": 1.86, "mean_absolute_difference_as_percent_of_the_mean_size": 21.0, "mean_absolute_difference_in_changes_between_members_as_percent_of_their_mean_size": 35.9}}}]}